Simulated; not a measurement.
{"formula": "CaMgIn2Cl6", "space_group": "R-3", "property": "electric field gradients and quadrupole couplings", "method": {"name": "r²SCAN+rVV10", "program": "dft", "known_error": "In our tests on 74 crystals, 83 quadrupole couplings of various elements lay typically 10% from the measured ones, and within 25% four times in five, though small ones can be far off."}, "notes": ["The gradients are for atoms at rest. Vzz is the tensor's principal value of largest size. A coupling is the size of eQVzz/h, for the isotope's tabulated quadrupole moment Q (Stone, IAEA, INDC(NDS)-0833, 2021).", "Spin–orbit coupling is left out, which can move the gradients at and beside In. In our tests it moved some heavy elements' by next to nothing, and Bi's in Bi₂Se₃ by over half.", "The remaining notes are on the crystal's structure and ground state.", "The gap of a halide in r²SCAN+rVV10 is typically 25 to 35% too narrow, by our tests."], "caution": "The crystal's structure or ground state is in some doubt; see the notes after the results.", "structure": {"cell": {"a": 7.302, "c": 17.171}, "sites": [["Ca", "3a", 0, 0, 0], ["Mg", "3b", 0, 0, 0.5], ["In", "6c", 0, 0, 0.2637], ["Cl", "18f", 0.0206, 0.4463, 0.2502]], "relaxed_in": "r²SCAN+rVV10", "starting_structure": "a calculated one from the Alexandria database"}, "values": {"sites": {"Ca": {"Vzz_1e21_V_per_m2": 0.95, "asymmetry": 0.0, "isotope": "43Ca", "quadrupole_coupling_size_MHz": 0.941, "highest_NQR_line_MHz": 0.202}, "Mg": {"Vzz_1e21_V_per_m2": 0.048, "asymmetry": 0.0, "isotope": "25Mg", "quadrupole_coupling_size_MHz": 0.233, "highest_NQR_line_MHz": 0.07}, "In": {"Vzz_1e21_V_per_m2": 1.16, "asymmetry": 0.0, "isotope": "115In", "quadrupole_coupling_size_MHz": 21.6, "highest_NQR_line_MHz": 3.61}, "Cl": {"Vzz_1e21_V_per_m2": 4.46, "asymmetry": 0.1, "Vzz_axis": "towards a neighbouring Mg", "isotope": "35Cl", "quadrupole_coupling_size_MHz": 8.82, "highest_NQR_line_MHz": 4.42}}}, "ground_state": {"method": "r²SCAN+rVV10", "program": "dft", "energy_above_hull_meV_per_atom": 24, "magnetic_order": "none"}, "notes_on_the_results": {"notes": ["Among the atoms of Cl, Vzz lies along 3 different directions.", "By Löwdin's projections, Cl's p orbital along the axis of Vzz holds 1.84 electrons, and the two across it 1.87 each on average. These counts move charge from anions to cations, so they compare only between sites with like neighbours, and to about 0.03 electron. In our tests an imbalance of under 0.2 electron followed the gradient poorly.", "The remaining notes are on the crystal's structure and ground state.", "The crystal's relaxation moved far from the starting structure.", "The crystal's relaxation began in space group R3 with 10 atoms in the primitive cell, and ended within 0.03 Å of the higher symmetry of space group R-3."]}, "run_times": {"this_property": ["r²SCAN+rVV10 single point with electric field gradients (10 atoms, 162 k-points): 39 s on 4 vCPUs (Intel Xeon).", "r²SCAN+rVV10 single point (10 atoms, 162 k-points): 50 s on 4 vCPUs (Intel Xeon).", "Together these used 5.9 vCPU-minutes."]}}